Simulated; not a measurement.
{"film": "amorphous WO₃", "guest": "W", "method": "Plane-wave PAW DFT in our DFT code, at Γ, in fixed periodic cells with one added atom of the guest. Many starts were proposed by a learned potential, and r²SCAN found every structure here, with a cutoff of 330 eV, coarse grids and a held total spin. Energies are single points at those structures, with a free spin and the program's search for lower electronic states, in r²SCAN, r²SCAN+rVV10 and PBEsol at 570 eV, and in HSE06 and DD-PBE0 at 510 eV. (The cutoffs are smooth, and the program's warnings quote their upper ends, 10% higher.) Another method may prefer another site, spin or path than r²SCAN's. DD-PBE0 is PBE0 with 1/ε∞ of exact exchange, here 0.29. A full shell with a wide gap was tested for a magnetic state only in r²SCAN. There is no spin–orbit coupling, and no thermal or zero-point term. A cell's highest filled and lowest empty Kohn–Sham levels are given where they lie at the guest, shifted for its images, which can put them outside the gap.", "cells": "The film is modelled by 6 periodic cells, with no surface, which were chosen from 7 for a low energy and a wide gap. First the learned potential PET-MAD-S 1.6 quenched them from the melt at a median rate of about 70 K/ps, with springs to keep hot anions from pairing. r²SCAN, in an earlier build of our DFT code, then aged each by keeping whichever of over 100 local disturbances lowered it, and r²SCAN+rVV10 relaxed it to zero stress. The cells that are wide enough to use are open ones, with large voids and many terminal O. This record uses 2 of them.", "check_against_measurements": "We found no measured energy of solution or charge level to check these against. Ten ions' bonds in silica, two silicate glasses and As₂Se₃ were a mean of 3.7% from those in X-ray absorption, and mostly too long, which missed our mark of 3%. The measured ions have compensating charges nearby, which these lack, and six are in a glass of another composition.", "known_errors": "Cells scatter by a median 0.14 eV, and in 10 trials another seed's first search moved the stablest energy by a mean of 0.15 eV (each about 6% of a typical one), and at worst by 0.65 eV. In cells four times as large, 9 energies at charge +1 moved by a mean of 0.02 eV (about 1%), 16 at +2 by 0.10 eV (2%), and 10 at higher charges by 0.25 eV (5%), and at worst by 0.53 eV. About a tenth of charged sites have a potential that is centred away from the guest, and can be further off. VASP's r²SCAN, at the same structures, differed from 21 energies of solution by a mean of 0.04 eV (1.5%). A search twice as hard found a site over 0.1 eV lower for 16 of 81 charges, and ended that much higher for 3. Real films have rarer and deeper sites, and other defects, than a few small cells do, and their density may differ.", "film_alone": {"atoms_in_a_cell": {"O": 81, "W": 27}, "density_g_per_cm3": 5.0, "gap_at_Γ_eV": {"r²SCAN": 2.71, "r²SCAN+rVV10": 2.71, "PBEsol": 2.35, "HSE06": 3.7, "DD-PBE0": 4.81}}, "definitions": "An energy of solution is that of moving one atom from its own crystal (bcc W, relaxed in each semilocal method on a dense mesh), or from the vacuum, to the lowest site found in a cell. Any electrons go to or from the middle of that method's gap. A real contact sets another Fermi level, and each eV higher adds the charge × 1 eV, so a negative energy needn't mean that the metal dissolves. A charge is the whole cell's, and needn't be the guest's oxidation state. Its images are corrected by Kumagai and Oba's scheme. Charges from 0 to +6 were tried. A learned potential relaxed over 100 starts in a cell, in its voids and its bonds, and at each charge r²SCAN relaxed the lowest few and some others. In cell 1 r²SCAN also started from low sites found there for Mo. In cell 2 r²SCAN also started from low sites found there for Mo. The guest replaces no atom, so a slow reaction with the film could end lower. A charge has values only if r²SCAN leaves no loose electron, hole or spin in the film in at least half of the cells, though the film's own bonds may take up or give a pair of electrons. A level under 0 or over the gap lies in a band. Two of the film's atoms count as bonded up to 0.33 Å over their covalent radii's sum, unless both are Si, Ge, B or P and they share two or more N, O or C neighbours. A bond is listed as broken or made only if their distance also changes by over 0.5 Å, and a metal's contacts with metals, Si or Ge aren't listed.", "stablest_charge_at_mid-gap": {"r²SCAN": "+6", "r²SCAN+rVV10": "+6", "PBEsol": "+6", "HSE06": "+6", "DD-PBE0": "+6"}, "its_mean_energy_of_solution_eV": {"from_its_crystal": {"r²SCAN": -8.53, "r²SCAN+rVV10": -7.95, "PBEsol": -7.66}, "from_the_free_atom": {"r²SCAN": -16.46, "r²SCAN+rVV10": -16.3, "PBEsol": -16.81, "HSE06": -17.9, "DD-PBE0": -18.14}}, "references'_moments_μB": {"the_free_atom": 6.0}, "methods_agree_on": {"the_sign_from_its_crystal": true, "the_sign_from_the_free_atom": true}, "by_charge": {"+6": {"mean_from_its_crystal_eV": {"r²SCAN": -8.53, "r²SCAN+rVV10": -7.95, "PBEsol": -7.66}, "mean_from_the_free_atom_eV": {"r²SCAN": -16.46, "r²SCAN+rVV10": -16.3, "PBEsol": -16.81, "HSE06": -17.9, "DD-PBE0": -18.14}, "r²SCAN_lowest_sites": {"cell 1": {"from_its_crystal_eV": -8.17, "charge_correction_in_that_eV": 2.27, "film's_bonds_changed": {"broken": {"W–O": 16}, "made": {"W–O": 13}}, "neighbours_Å": "O 1.76, O 1.78, O 1.79, O 1.81", "guest's_Bader_charge_e": 3.06, "cell's_moment_μB": 0, "atoms_within_3.6_Å_of_the_guest_xyz": "O 1.29 0.29 1.16; O -1.01 -1.27 0.74; O -1.03 1.46 0.03; O 0.75 -0.52 -1.57; O -2.21 0.57 2.12; O -2.09 0.07 -2.46; O 2.19 -2.41 -0.47; W -2.46 -1.31 2.19; W 2.37 -1.58 -2.19"}, "cell 2": {"from_its_crystal_eV": -8.89, "charge_correction_in_that_eV": 0.49, "film's_bonds_changed": {"broken": {"W–O": 15}, "made": {"W–O": 12}}, "neighbours_Å": "O 1.79, O 1.81, O 1.82, O 1.83, O 1.97", "guest's_Bader_charge_e": 3.16, "cell's_moment_μB": 0, "atoms_within_3.6_Å_of_the_guest_xyz": "O 1.70 -0.54 0.19; O 0.03 1.10 1.44; O -0.24 1.36 -1.19; O -1.37 -0.96 0.73; O -0.22 -1.22 -1.53; O -1.33 0.22 -3.24; W -1.64 -1.77 -2.56; W 1.09 2.43 2.41"}}}}, "charges_with_no_value": {"0": "In r²SCAN an electron lies in the film, away from the guest, in most or all of the cells.", "+1": "In r²SCAN an electron lies in the film, away from the guest, in most or all of the cells.", "+2": "In r²SCAN an electron lies in the film, away from the guest, in most or all of the cells.", "+3": "In r²SCAN an electron lies in the film, away from the guest, in most or all of the cells.", "+4": "In r²SCAN an electron lies in the film, away from the guest, in most or all of the cells.", "+5": "In r²SCAN an electron lies in the film, away from the guest, in most or all of the cells."}, "doubts": ["Some of these results are doubtful; see the notes after them."], "notes_on_the_results": {"doubts": ["At charge +6 in cell 1, the film ends 0.21 eV lower in r²SCAN once the guest is taken out again, and that gain isn't counted."]}, "run_times": ["the guest's starting places, by geometry alone, 2 runs: 5 s each on 4 vCPUs (AMD EPYC 9755).", "relaxations with a learned potential, and not DFT, 28 runs (109 atoms): 4 to 29 s each on one shared H100.", "relaxations at each charge, in r²SCAN at the searches' cutoff, in our DFT code, 2 runs (109 atoms): 166 to 284 s each on one H100.", "relaxations at each charge, in r²SCAN at the searches' cutoff, in our DFT code, 4 runs (109 atoms): 1 to 62 s each on 4 vCPUs (AMD EPYC, AMD EPYC 9755).", "relaxations of the film with the guest taken out, in r²SCAN at the searches' cutoff, in our DFT code, 3 runs (108 atoms): 213 to 583 s each on 4 vCPUs (AMD EPYC 9755).", "single points in r²SCAN, with the search for lower states, in our DFT code, 3 runs (108 atoms): 124 to 303 s each on 8 vCPUs (AMD EPYC 9755).", "single points in r²SCAN, then r²SCAN+rVV10, then PBEsol, with the search for lower states, in our DFT code, 4 runs (108 to 109 atoms): 149 to 336 s each on 8 vCPUs (AMD EPYC, AMD EPYC 9755).", "single points in HSE06, then DD-PBE0, with the search for lower states, in our DFT code, 2 runs (108 atoms): 16 to 29 s each on one H200.", "single points in HSE06, then DD-PBE0, with the search for lower states, in our DFT code, 2 runs (109 atoms): 24 to 25 s each on one H100.", "the free atom in r²SCAN, in our DFT code (1 atoms): 44 s on 8 vCPUs (AMD EPYC).", "the free atom in r²SCAN+rVV10, in our DFT code (1 atoms): 45 s on 8 vCPUs (AMD EPYC).", "the free atom in PBEsol, in our DFT code (1 atoms): 18 s on 8 vCPUs (AMD EPYC).", "the free atom in HSE06, in our DFT code (1 atoms): 46 s on 8 vCPUs (AMD EPYC).", "the free atom in DD-PBE0, in our DFT code (1 atoms): 140 s on 8 vCPUs (Intel Xeon).", "the guest's own crystal, relaxed in r²SCAN, in our DFT code (1 atoms): 10 s on 8 vCPUs (AMD EPYC).", "the guest's own crystal, relaxed in r²SCAN+rVV10, in our DFT code (1 atoms): 9 s on 8 vCPUs (AMD EPYC).", "the guest's own crystal, relaxed in PBEsol, in our DFT code (1 atoms): 8 s on 8 vCPUs (AMD EPYC)."]}